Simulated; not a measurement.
{"formula": "C12H14N2O4Zn", "space_group": "P-1", "property": "refractive index and optical absorption", "method": {"name": "r²SCAN+rVV10 by independent particles, moved to HSE06's gap, without excitons, local fields, phonons or spin–orbit coupling", "program": "dft", "known_error": "In our tests on three crystals of molecules or rare-gas atoms the refractive index was 6 to 9% too high, partly because their relaxed cells are denser than the measured ones."}, "notes": ["Local fields, which are strong in a molecule or a molecular ion, would lower the index most along its bonds, and can halve the birefringence, though they hardly changed a carbonate's.", "The onsets rest on HSE06's gap, which is too narrow in such crystals, and leave out excitons, which lower a real edge and so take back much of that error, or reverse it. In our two tests, that gap lay 0.3 and 0.4 eV above the measured edge of absorption.", "Coordinates of k are in the reciprocal axes of the conventional cell."], "caution": "The crystal's structure or ground state is in some doubt; see the notes after the results.", "values": {"refractive_index_at_long_wavelengths": 1.86, "electronic_permittivity": 3.45, "refractive_index_at_589_nm": 2.06, "refractive_index_at_589_nm_by_polarisation": {"at 31° from a": 1.54, "at 39° from b": 1.91, "at 59° from a": 2.59}, "birefringence_at_long_wavelengths": 0.649, "birefringence_at_589_nm": 1.051, "abbe_number": null, "onset_of_direct_absorption_at_1_per_μm_eV": 2.57, "onset_above_band_gap_eV": 0.0, "onset_of_direct_absorption_at_10_per_μm_eV": 2.62, "direct_absorption_at_589_nm_per_μm": 0, "efficiency_of_an_ideal_solar_cell_0.5_μm_thick_by_direct_absorption_percent": 10.9}, "structure": {"cell": {"a": 7.752, "b": 8.567, "c": 10.335, "alpha": 94.69, "beta": 103.7, "gamma": 109.71}, "sites": [["N", "2i", 0.1199, 0.3478, 0.4904], ["N", "2i", 0.2529, 0.4923, 0.5125], ["H", "2i", 0.0653, 0.2874, 0.8945], ["H", "2i", 0.0863, 0.0892, 0.9099], ["H", "2i", 0.0859, 0.5362, 0.2928], ["H", "2i", 0.1292, 0.8817, 0.0831], ["H", "2i", 0.1836, 1.0143, 0.2924], ["H", "2i", 0.1621, 0.5668, 0.9298], ["H", "2i", 0.2693, 0.4173, 0.1686], ["H", "2i", 0.3468, 0.8128, 0.4853], ["H", "2i", 0.3984, 0.045, 0.8088], ["H", "2i", 0.4071, 0.8548, 0.9792], ["H", "2i", 0.3972, 0.3285, 0.0895], ["H", "2i", 0.4061, 0.5355, 0.0669], ["H", "2i", 0.4045, 0.0893, 0.4986], ["H", "2i", 0.4585, 0.705, 0.406], ["Zn", "2i", 0.0829, 0.1673, 0.6039], ["C", "2i", 0.0152, 0.6967, 0.6367], ["C", "2i", 0.0201, 0.5908, 0.7321], ["C", "2i", 0.0119, 0.8482, 0.1293], ["C", "2i", 0.152, 0.8629, 0.6651], ["C", "2i", 0.1594, 0.6484, 0.8552], ["C", "2i", 0.2935, 0.9178, 0.7894], ["C", "2i", 0.2966, 0.8115, 0.8834], ["C", "2i", 0.3978, 0.5548, 0.6282], ["C", "2i", 0.4005, 0.4481, 0.1378], ["C", "2i", 0.4271, 0.4723, 0.7428], ["C", "2i", 0.4809, 0.7927, 0.4963], ["C", "2i", 0.4714, 0.2789, 0.3781], ["O", "2i", 0.0873, 0.8956, 0.2736], ["O", "2i", 0.1438, 0.9617, 0.5728], ["O", "2i", 0.3133, 0.329, 0.7483], ["O", "2i", 0.3249, 0.1961, 0.2851]], "relaxed_in": "r²SCAN+rVV10", "starting_structure": "a measured one from the Crystallography Open Database"}, "ground_state": {"method": "r²SCAN+rVV10", "program": "dft", "energy_above_hull_meV_per_atom": 227, "magnetic_order": "none"}, "notes_on_the_results": {"notes": ["Every transition is moved up by 0.70 eV, which makes the least direct gap 2.57 eV, as in HSE06. That is also its band gap.", "The transition across r²SCAN+rVV10's least direct gap, at the zone-boundary point k = (0, 0.5, −0.5), is weak: its Kane energy 2|p|²/m is 0.92 eV, as a mean over polarisations. The first transition at that point whose mean Kane energy is 1 eV or more lies 2.23 eV higher. But absorption is strong just above that gap, so the transition across the least direct gap doesn't describe the edge.", "Some polarisation reaches 1 per μm at 2.57 eV, and each has done so by 3.75 eV. But they don't all reach it at once until 3.93 eV.", "Up to 10 eV, the mean ε₂, smoothed by 0.1 eV, has 6 peaks, of which the lowest in energy and the most prominent are 4.1 at 2.9 eV, 1.2 at 4.0 eV, 1.8 at 4.9 eV and 2.8 at 5.8 eV.", "The mean index rises by 0.5721 from 656 to 486 nm, for an Abbe number of 1.9, which doesn't count, since the crystal absorbs at or near those wavelengths.", "Sunlight (AM1.5G) offers 5.3 mA/cm² above the band gap of 2.57 eV, of which a film 500 nm thick on a mirror, with no reflection at its front, absorbs 5.2. With only the radiative loss of a perfect absorber with that gap, a film's efficiency would be 10.9%.", "The remaining notes are on the crystal's structure and ground state.", "Its volume ends 5% smaller than in the measured structure from which it began. The calculation leaves out thermal and zero-point expansion.", "In our tests on crystals of molecules, so narrow a gap in r²SCAN+rVV10 was typically 25 to 40% narrower than HSE06's, which may itself be too narrow."]}, "run_times": {"this_property": ["HSE06 single point with band energies (66 atoms, 18 k-points, bands at 6 k-points): 52 s on 32 vCPUs (Intel Xeon).", "r²SCAN+rVV10 single point with independent-particle optics (66 atoms, 36 k-points, 262 bands, k·p interpolation between the k-points): 89 s on 16 vCPUs (Intel Xeon).", "r²SCAN+rVV10 single point with independent-particle optics (66 atoms, 36 k-points, 1 k-point for the optics, 85 empty bands): 26 s on 16 vCPUs (AMD EPYC).", "Together these used 58 vCPU-minutes."]}}